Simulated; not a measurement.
{"formula": "Na2YWO4(PO4)", "space_group": "Ibca", "property": "orbital make-up of the electronic states", "method": {"name": "r²SCAN, with Löwdin's projections of the states", "program": "our DFT code", "known_error": "In our tests on 61 crystals, our DFT code and VASP agreed within 0.05 eV on a centre and 1 point on a share nine times in ten, but another choice of orbitals often changes a share by 10 to 60% of itself, and typically moves a centre by 0.1 eV, or by 0.3 for an early metal's d and 0.7 for a metal's p."}, "notes": ["Our DFT code projects the states on free atoms' orbitals, made orthogonal by Löwdin's method, and our own script averages over energy, so counts and shares are approximate.", "A shell's centre is the mean energy of the middle 80% of its filled states, over all its element's atoms, and its marks are the means around their 10% and 90% points. Its count includes its share of the bonds, so a formally empty shell has one too.", "What a shell has below the lowest energy that is counted, as in the 2s bands of N, O and F, is left out, so its count can be short.", "Energies are from the valence-band top, and states are counted down to −12 eV. A shell may have gaps between its marks, so its centre is a mean and needn't be a level. Weight in a distant band can pull a mark far out, and the centre too.", "The shares of the highest filled and the lowest empty state are means over any states that are degenerate with them. Those within 0.3 eV can differ, since a flatter band nearby can outweigh that state.", "The rest of the states lies in shells that aren't named, such as most elements' outer s, or in no orbital, as between the atoms. At the lowest empty state it is so large that the named shells are a poor description. Most metals' empty p shells aren't projected on, so their neighbours' counts and shares take in part of that weight.", "The d shell of Y is wide enough to take in part of the neighbours' states, so its weight in the filled states can be too high.", "These states are calculated without spin–orbit coupling, which would split W 5d.", "The remaining notes are on the crystal's structure and ground state.", "In a wide-gap oxide of Ti, V, Nb, Ta, Mo or W, the gap in r²SCAN is typically 0 to 15% below the measured edge of absorption, by our tests."], "values": {"filled_shells": {"Y 4d": {"electrons_per_atom": 1.1, "centre_eV": -2.87, "lower_mark_eV": -5.4, "upper_mark_eV": -0.7}, "W 5d": {"electrons_per_atom": 3.2, "centre_eV": -3.16, "lower_mark_eV": -3.6, "upper_mark_eV": -2.5}, "P 3p": {"electrons_per_atom": 1.0, "centre_eV": -4.63, "lower_mark_eV": -5.2, "upper_mark_eV": -3.0}, "O 2p": {"electrons_per_atom": 4.9, "centre_eV": -1.87, "lower_mark_eV": -4.5, "upper_mark_eV": -0.2}}, "shares_within_0.3_eV_of_the_valence_band_top_percent": {"O 2p": 98, "the rest": 1}, "shares_within_0.3_eV_of_the_conduction_band_bottom_percent": {"W 5d": 56, "O 2p": 29, "Y 4d": 4, "the rest": 11}, "shares_of_the_highest_filled_state_percent": {"O 2p": 99, "the rest": 1}, "shares_of_the_lowest_empty_state_percent": {"W 5d": 39, "O 2p": 18, "Y 4d": 2, "the rest": 41}}, "structure": {"cell": {"a": 6.891, "b": 12.118, "c": 17.95}, "sites": [["Na", "16f", 0.0068, 0.0506, 0.1545], ["Y", "8d", 0.25, 0.3215, 0], ["W", "8e", 0, 0.25, 0.3213], ["P", "8d", 0.25, 0.0686, 0], ["O", "16f", 0.0399, 0.1298, 0.7675], ["O", "16f", 0.075, 0.1476, 0.0071], ["O", "16f", 0.2095, 0.2266, 0.3782], ["O", "16f", 0.2392, 0.0069, 0.5685]], "relaxed_in": "r²SCAN", "starting_structure": "a calculated one from the Materials Project"}, "ground_state": {"method": "r²SCAN", "program": "our DFT code", "energy_above_hull_meV_per_atom": 24, "magnetic_order": "none"}, "run_times": {"this_property": ["Our DFT code, r²SCAN single point with density of states (52 atoms, 5×5×5 k-mesh, 10×10×10 k-mesh for the density of states): 8.4 min on 16 vCPUs (AMD EPYC)."]}}